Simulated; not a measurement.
{"formula": "Li2TaNbO6", "space_group": "P4mm", "property": "Seebeck coefficient against doping and temperature", "of": {"carriers": "holes"}, "method": {"name": "Boltzmann equation at a constant relaxation time, on HSE06's bands with spin–orbit coupling, as our own script fitted them to its levels and r²SCAN's", "program": "The DFT code and BoltzTraP2 26.3.1"}, "notes": ["BoltzTraP2 interpolated the bands from 274 k-points that symmetry leaves distinct, and misses further points near the edges by about 1 meV.", "Each mass is that of one parabolic band with as many holes and the same conductivity or Seebeck coefficient.", "The values without an axis are for grains of all orientations side by side.", "While one sign of carrier conducts, the coefficient depends on how the relaxation time changes with energy, and not on its length. The second set of values has scattering in proportion to the density of states, which in doped crystals missed measurements by more, nearly always falling short, and sometimes had the wrong sign.", "Doping only moves the Fermi level in the static crystal's bands, which is crude at 10²¹ per cm³. Phonon drag and polarons are left out, and whether the crystal can be so doped or so heated isn't calculated.", "The remaining notes are on the crystal's structure and ground state.", "The gap in r²SCAN is typically 20 to 30% too narrow, by our tests."], "caution": "Some of these results are doubtful; see the notes after them.", "structure": {"cell": {"a": 5.526, "c": 4.07}, "sites": [["Li", "2c", 0.5, 0, 0], ["Ta", "1a", 0, 0, 0.2643], ["Nb", "1b", 0.5, 0.5, 0.2705], ["O", "1a", 0, 0, 0.7101], ["O", "1b", 0.5, 0.5, 0.7084], ["O", "4d", 0.25, 0.25, 0.1854]], "relaxed_in": "r²SCAN", "starting_structure": "a calculated one from the Alexandria database"}, "values": {"net_doping_per_cm3": [1e+18, 1e+19, 1e+20, 1e+21], "seebeck_coefficient_microvolt_per_K": {"300 K": [720, 522, 323, 129], "600 K": [780, 582, 383, 186], "900 K": [816, 618, 419, 222]}, "seebeck_coefficient_with_scattering_by_density_of_states_microvolt_per_K": {"300 K": [713, 515, 317, 125], "600 K": [773, 574, 376, 178], "900 K": [803, 605, 406, 207]}, "seebeck_coefficient_by_axis_microvolt_per_K": {"a": {"300 K": [722, 523, 325, 130], "600 K": [782, 584, 385, 188], "900 K": [819, 620, 422, 225]}, "c": {"300 K": [719, 521, 322, 128], "600 K": [778, 580, 382, 184], "900 K": [814, 615, 417, 219]}}, "conductivity_over_relaxation_time_1e18_per_ohm_m_s": {"300 K": [0.017, 0.17, 1.7, 17], "600 K": [0.017, 0.17, 1.7, 16], "900 K": [0.016, 0.16, 1.6, 16]}, "conductivity_over_relaxation_time_by_axis_1e18_per_ohm_m_s": {"a": {"300 K": [0.012, 0.12, 1.2, 12], "600 K": [0.011, 0.11, 1.1, 11], "900 K": [0.011, 0.11, 1.1, 11]}, "c": {"300 K": [0.028, 0.28, 2.8, 27], "600 K": [0.027, 0.27, 2.7, 27], "900 K": [0.026, 0.26, 2.6, 25]}}, "fermi_level_below_the_valence_band_top_eV": {"300 K": [-0.16, -0.1, -0.04, 0.04], "600 K": [-0.36, -0.24, -0.12, 0.02], "900 K": [-0.58, -0.4, -0.22, -0.02]}, "conductivity_mass_in_electron_masses": {"300 K": [1.6, 1.6, 1.6, 1.7], "600 K": [1.7, 1.7, 1.7, 1.7], "900 K": [1.8, 1.8, 1.8, 1.8]}, "seebeck_mass_in_electron_masses": {"300 K": [5.8, 5.8, 5.7, 4.9], "600 K": [4.6, 4.6, 4.6, 4.3], "900 K": [4.0, 4.0, 4.0, 3.9]}, "highest_power_factor_over_relaxation_time_1e10_W_per_m_K2_s": {"300 K": 30, "600 K": 57, "900 K": 78}, "doping_at_that_power_factor_per_cm3": {"300 K": 6e+20, "600 K": 1e+21, "900 K": 1e+21}, "seebeck_coefficient_at_that_power_factor_microvolt_per_K": {"300 K": 169, "600 K": 186, "900 K": 222}, "gap_of_these_bands_eV": 3.56}, "ground_state": {"method": "r²SCAN", "program": "dft", "energy_above_hull_meV_per_atom": 91, "magnetic_order": "none"}, "notes_on_the_results": {"notes": ["The bands are r²SCAN's, corrected by a fit to HSE06's own levels at 50 k-points. Near the edges the fit misses a point that is left out of it by about 2 meV, on average.", "The bands have a gap of 3.56 eV, against a gap of 2.55 eV in r²SCAN with spin–orbit coupling.", "Within 0.3 eV of their top, the valence bands have maxima at A (one valley, shared by 2 bands), at Z (one valley, 0.01 eV lower) and at Z (one valley, 0.29 eV lower). Valleys with a barrier of under 15 meV between them count as one.", "The highest power factor is sought among the dopings of 10¹⁷ to 10²¹ per cm³ that give the coefficient the carriers' own sign, and leave the Fermi level within 0.5 eV of the gap. At 600 and 900 K it is still rising at one of those limits."], "on_the_method": {"known_error": "In our only tests with gaps over 1 eV in r²SCAN, on three oxides and TiCoSb, whose gaps reach 2.2 eV, it fell short of all 14 measured coefficients, typically by a third."}}, "run_times": {"this_property": ["r²SCAN+SOC single point with band energies, 3 runs (10 atoms, 72 k-points): from 11 s (bands at 42 k-points) to 26 s (bands at 138 k-points) on 16 vCPUs (AMD EPYC), summing to 60 s.", "r²SCAN+SOC single point with band energies, 2 runs (10 atoms, 72 k-points): 16 s (bands at 12 k-points) and 20 s (bands at 9 k-points) on 4 vCPUs (AMD EPYC).", "Gaussian-process model of a hybrid's correction to the bands, 3 runs: 2 to 3 s each on 4 vCPUs (Intel Xeon), summing to 7 s.", "HSE06+SOC single point with band energies, 2 runs (10 atoms, 54 k-points, light settings): 2.0 min (bands at 17 k-points) and 2.1 min (bands at 21 k-points) on 16 vCPUs (AMD EPYC).", "BoltzTraP2, band interpolation and Boltzmann transport (10 atoms, 12 bands, 274 irreducible k-points): 7 s on 4 vCPUs (Intel Xeon).", "BoltzTraP2, band interpolation and search for valleys (10 atoms, 12 bands, 274 irreducible k-points): 3 s on 4 vCPUs (Intel Xeon).", "Together these used 85 vCPU-minutes."]}}